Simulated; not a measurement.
{"formula": "MnZn", "space_group": "Pm-3m", "property": "plasma frequency and Fermi velocity", "method": {"name": "r²SCAN", "program": "The DFT code and BoltzTraP2 26.3.1", "known_error": "In our tests on 28 metals, its plasma frequencies missed the measured ones by 13% in the median and were mostly too high, most of all in the magnets Fe and FeSn, at 1.7 and 2.6 times the measured."}, "notes": ["BoltzTraP2 interpolated the bands from 120 irreducible k-points. The sums over the Fermi surface are at 300 K, without spin–orbit coupling. The plasma frequency is Drude's, unscreened. All electrons are taken to have one mean free path λ, which isn't calculated. Correlations that make electrons heavier are left out.", "These are the figures of the magnetic order that is given, and can change much with that order.", "The remaining notes are on the crystal's structure and ground state.", "r²SCAN can give a metal moments that are too large, or that the real one lacks, and can choose the wrong order.", "r²SCAN's large moments on Mn made several metals' volumes over 5% too large in our tests."], "caution": "The crystal's structure or ground state is in some doubt; see the notes after the results.", "structure": {"cell": {"a": 3.043}, "sites": [["Mn", "1a", 0, 0, 0], ["Zn", "1b", 0.5, 0.5, 0.5]], "relaxed_in": "r²SCAN", "starting_structure": "a measured one from the Crystallography Open Database"}, "values": {"plasma_frequency_eV": 4.24, "rms_fermi_velocity_1e5_m_per_s": 5.07, "resistivity_times_mean_free_path_1e-16_ohm_m2": 14.1}, "ground_state": {"method": "r²SCAN", "program": "dft", "energy_above_hull_meV_per_atom": 0, "magnetic_order": "antiferromagnetic"}, "notes_on_the_results": {"notes": ["The remaining notes are on the crystal's structure and ground state.", "Learned potentials relaxed some other structures of this formula and put them higher, and DFT didn't calculate them, so one may still be lower."]}, "run_times": {"this_property": ["r²SCAN single point with band energies, 3 runs (4 atoms, 16×16×16 k-mesh, spin-polarised): from 8 s (bands at 56 k-points) to 21 s (bands at 320 k-points) on 4 vCPUs (AMD EPYC), summing to 45 s.", "BoltzTraP2, band interpolation and Boltzmann transport, 2 runs (4 atoms, 8 bands): 14 s (56 irreducible k-points) and 14 s (120 irreducible k-points) on 4 vCPUs (AMD EPYC).", "Together these used 4.9 vCPU-minutes."]}}